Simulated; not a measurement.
{"material": "amorphous Si₆₀B₄₀ oxynitride with 39% N", "family": "silicate glasses and oxynitrides", "design": {"base": "Si", "second": "B", "second_percent": 40, "third": null, "third_percent": 0, "fourth": null, "fourth_percent": 0, "nitrogen": 39}, "nominal_atomic_percent": {"B": 15.96, "N": 23.44, "O": 36.66, "Si": 23.94}, "method": "One cell of this glass, which learned potentials quenched from the melt and DFT then relaxed. One cell's values scatter about the glass's. Springs kept the hot anions from pairing. So fast a quench leaves more disorder than a real glass has, and the composition may really crystallise or unmix. VASP then calculated the cells in r²SCAN+rVV10 at one k-point, without spin. A cell counts as relaxed if no force is over 0.15 eV/Å. A learned potential proposes how the ions follow a strain or a field, and directions in which it slides are pinned. That can leave one cell's modulus a fifth too high. The moduli are Voigt's averages, an upper bound. Neighbours are counted within 1.32 times the cation's usual distance to its three nearest anions, and their means are over the cations. The mean bond length averages each kind of bond's median. The formation energy is from the elements' crystals and molecules, whose runs had their own cutoff and k-meshes, with no correction. The electrons' responses are plain r²SCAN's. The spectrum is of independent electrons on a finer mesh, with the empty bands raised by HSE06's shift. Tauc's line is fitted where α is 30,000 to 200,000 per cm, and no gap is given where it ends well below the cells' lowest transitions. The index is at 633 nm, from ε∞ in a finite field, with that spectrum's dispersion.", "check_against_measurements": {"summary": "Against measurements on dense films and bulk glasses of oxides and oxynitrides, this method's mean error, and its root-mean-square error in a change, were: density 1% low and 5% (45 cases); Young's modulus 18% low and 21% (29 cases); index 1% high and 3% (34 cases); dielectric constant κ 3% low and 37% (76 cases); Tauc gap 13% low and 23% (31 cases, and 1 with no value). Over amorphous materials of all sorts, they were 1% high and 2% for 50 bond lengths, and 1% high and 13% for 53 coordination numbers. No formation energy or thermal conductivity was compared.", "properties": {"density": {"bar": "met", "least_change_taken_as_resolved": "12%"}, "Young's modulus": {"bar": "missed, with an error in a change of 21% (23% among films), against a bar of 11% and 64% for predicting no change", "least_change_taken_as_resolved": "26%"}, "refractive index": {"bar": "missed, with an error in a change of 4.1% among films, against a bar of 3.5% and 19% for predicting no change", "least_change_taken_as_resolved": "7%"}, "dielectric constant κ": {"bar": "missed, with an error in a change of 37% (45% among films), against a bar of 15% and 90% for predicting no change", "least_change_taken_as_resolved": "57%"}, "Tauc gap": {"bar": "missed, with an error in a change of 23%, against a bar of 9% and 39% for predicting no change", "least_change_taken_as_resolved": "26%"}, "mean bond length": {"bar": "missed, with an error in a change of 2.7% among films, against a bar of 2% and 22% for predicting no change", "least_change_taken_as_resolved": "4%"}, "mean coordination number": {"bar": "missed, with an error in a change of 13% (15% among films), against a bar of 10% and 69% for predicting no change", "least_change_taken_as_resolved": "17%"}}}, "caution": "Some of these results are doubtful; see the notes after them.", "atoms_in_the_cell": {"B": 17, "N": 23, "O": 37, "Si": 23}, "density_g_per_cm3": 2.22, "youngs_modulus_gpa": 85.974, "mean_coordination": 3.5, "mean_bond_length_angstrom": 1.579, "formation_energy_ev_per_atom": -2.03, "static_dielectric_constant": 4.472, "refractive_index": 1.622, "tauc_gap_ev": 5.537, "bulk_modulus_gpa": 64.861, "shear_modulus_gpa": 33.608, "electronic_dielectric_constant": 2.586, "hse06_gap_between_levels_at_gamma_ev": 5.595, "failures": [], "structure_from_the_learned_potential": {"cubic_cell_side_angstrom": 10.922, "positions_angstrom": {"B": [[9.804, 6.796, 3.956], [8.885, 7.85, 8.235], [9.055, 8.815, 1.004], [9.962, 2.076, 9.407], [4.573, 10.301, 3.19], [6.698, 10.455, 4.563], [4.394, 5.121, 2.736], [10.871, 8.293, 3.328], [6.096, 9.827, 0.127], [1.969, 10.463, 0.586], [4.278, 7.405, 9.23], [5.534, 0.954, 9.763], [1.48, 2.895, 6.108], [0.767, 3.418, 2.561], [2.762, 3.527, 3.941], [2.213, 9.348, 2.582], [7.902, 9.655, 6.694]], "N": [[0.806, 9.413, 3.033], [8.552, 7.558, 0.676], [9.457, 1.437, 8.196], [8.961, 4.776, 1.834], [8.91, 8.656, 7.052], [7.005, 2.109, 1.388], [5.132, 6.908, 8.133], [10.421, 7.04, 2.618], [1.084, 0.514, 1.195], [6.949, 1.387, 9.555], [0.938, 1.634, 6.476], [3.356, 5.532, 6.53], [3.408, 9.418, 3.348], [0.259, 3.14, 1.244], [6.543, 5.861, 10.254], [9.102, 2.897, 10.365], [10.152, 8.067, 4.572], [4.998, 5.755, 1.809], [9.648, 9.906, 1.286], [7.32, 0.485, 3.643], [3.834, 4.504, 3.835], [5.307, 10.139, 4.453], [0.018, 10.317, 6.352]], "O": [[1.098, 4.039, 6.756], [2.505, 2.994, 5.17], [6.101, 8.491, 10.772], [7.737, 7.821, 8.965], [5.292, 6.374, 5.351], [0.611, 7.756, 6.787], [2.862, 3.751, 8.631], [2.43, 9.362, 1.22], [2.35, 10.65, 10.231], [4.014, 6.654, 10.338], [5.537, 3.778, 5.757], [10.082, 0.86, 3.18], [9.169, 5.663, 4.371], [6.867, 10.27, 1.147], [1.109, 8.512, 9.273], [2.585, 2.451, 10.904], [4.527, 4.06, 10.741], [2.089, 3.18, 2.814], [7.442, 10.611, 7.577], [5.517, 4.109, 8.395], [3.683, 8.599, 9.014], [3.751, 8.377, 6.133], [7.152, 2.335, 7.059], [9.931, 7.087, 8.688], [2.786, 10.755, 5.411], [0.005, 3.939, 3.564], [10.339, 5.511, 0.019], [2.313, 10.442, 7.805], [4.912, 0.332, 2.284], [9.124, 1.217, 5.601], [8.529, 2.98, 3.871], [4.521, 1.752, 9.365], [7.5, 9.723, 5.412], [0.331, 1.908, 9.77], [7.318, 5.172, 7.391], [1.5, 5.991, 8.498], [5.295, 10.653, 10.295]], "Si": [[1.099, 1.981, 0.306], [9.32, 4.308, 3.431], [2.375, 9.518, 9.097], [5.004, 5.565, 0.163], [10.812, 10.682, 2.2], [10.38, 8.719, 6.138], [7.261, 7.404, 10.457], [7.639, 2.187, 10.845], [4.482, 4.934, 5.364], [6.542, 0.684, 2.096], [9.88, 4.005, 0.57], [1.611, 0.045, 6.471], [10.281, 0.975, 6.703], [8.767, 1.364, 4.021], [6.45, 3.764, 7.087], [6.213, 5.622, 8.565], [2.23, 4.844, 7.617], [3.798, 9.549, 5.026], [3.654, 3.043, 9.85], [4.376, 6.957, 6.595], [0.577, 7.297, 8.343], [9.617, 6.313, 1.291], [7.749, 1.203, 8.057]]}}, "structure_relaxed_by_dft": {"cubic_cell_side_angstrom": 10.926, "positions_angstrom": {"B": [[9.804, 6.806, 3.956], [8.891, 7.856, 8.243], [9.048, 8.812, 1.014], [9.967, 2.08, 9.405], [4.57, 10.303, 3.189], [6.706, 10.45, 4.565], [4.404, 5.116, 2.73], [10.871, 8.304, 3.325], [6.084, 9.827, 0.143], [1.967, 10.468, 0.58], [4.284, 7.413, 9.235], [5.535, 0.952, 9.762], [1.484, 2.9, 6.115], [0.772, 3.412, 2.562], [2.772, 3.513, 3.944], [2.216, 9.348, 2.581], [7.904, 9.653, 6.703]], "N": [[0.809, 9.423, 3.031], [8.546, 7.551, 0.684], [9.459, 1.435, 8.201], [8.971, 4.778, 1.833], [8.918, 8.663, 7.066], [6.994, 2.109, 1.386], [5.141, 6.921, 8.137], [10.428, 7.046, 2.613], [1.074, 0.509, 1.183], [6.952, 1.386, 9.56], [0.943, 1.634, 6.468], [3.366, 5.534, 6.534], [3.414, 9.403, 3.348], [0.264, 3.139, 1.243], [6.546, 5.858, 10.262], [9.107, 2.896, 10.367], [10.146, 8.086, 4.566], [5.004, 5.776, 1.815], [9.646, 9.899, 1.299], [7.317, 0.495, 3.656], [3.842, 4.494, 3.831], [5.315, 10.129, 4.456], [0.023, 10.318, 6.344]], "O": [[1.094, 4.044, 6.763], [2.523, 3.01, 5.188], [6.098, 8.488, 10.79], [7.743, 7.835, 8.979], [5.298, 6.381, 5.348], [0.605, 7.751, 6.785], [2.861, 3.744, 8.631], [2.436, 9.37, 1.217], [2.353, 10.663, 10.227], [4.02, 6.648, 10.337], [5.544, 3.78, 5.756], [10.074, 0.871, 3.169], [9.17, 5.671, 4.371], [6.844, 10.271, 1.176], [1.106, 8.529, 9.263], [2.593, 2.447, 10.911], [4.524, 4.064, 10.749], [2.089, 3.152, 2.825], [7.437, 10.613, 7.581], [5.508, 4.116, 8.392], [3.683, 8.607, 9.023], [3.744, 8.379, 6.142], [7.155, 2.342, 7.071], [9.935, 7.083, 8.692], [2.802, 10.763, 5.408], [0.007, 3.95, 3.56], [10.356, 5.51, 0.016], [2.318, 10.45, 7.797], [4.897, 0.361, 2.309], [9.128, 1.211, 5.607], [8.537, 2.985, 3.885], [4.527, 1.757, 9.359], [7.508, 9.722, 5.417], [0.337, 1.924, 9.763], [7.324, 5.178, 7.402], [1.513, 6.003, 8.501], [5.299, 10.658, 10.304]], "Si": [[1.102, 1.98, 0.298], [9.324, 4.315, 3.435], [2.378, 9.531, 9.094], [5.005, 5.565, 0.172], [10.814, 10.687, 2.201], [10.38, 8.721, 6.136], [7.259, 7.405, 10.465], [7.64, 2.185, 10.851], [4.486, 4.937, 5.359], [6.527, 0.696, 2.112], [9.888, 4.002, 0.569], [1.616, 0.044, 6.458], [10.29, 0.974, 6.707], [8.763, 1.366, 4.025], [6.454, 3.77, 7.091], [6.213, 5.627, 8.575], [2.232, 4.846, 7.621], [3.811, 9.546, 5.025], [3.657, 3.043, 9.853], [4.384, 6.961, 6.6], [0.577, 7.301, 8.345], [9.627, 6.313, 1.288], [7.751, 1.2, 8.06]]}}, "notes_on_the_results": {"known_limit": "Over the 6 cells of amorphous Si₆₀B₄₀ oxynitride with 39% N, 13 of the 96 B atoms have only two neighbours. The learned potential's fast quench often leaves such atoms, so boron's coordination here, and the properties that depend on it, needn't be a real glass's."}, "run_times": ["melt and quench on the learned potential PET-MAD-S 1.6 (with VASP's single points, to correct its pressure), 6 runs (98 to 103 atoms): 3,813 to 8,806 s each on 4 vCPUs (AMD EPYC, Intel Xeon).", "r²SCAN+rVV10 relaxation in VASP, 6 runs (98 to 103 atoms): 260 to 529 s each on 16 vCPUs (AMD EPYC, Intel Xeon).", "r²SCAN response to a field in VASP, 4 runs (98 to 103 atoms): 582 to 1,267 s each on 16 vCPUs (AMD EPYC, Intel Xeon).", "r²SCAN+rVV10 force constants in VASP, 4 runs (98 to 103 atoms): 425 to 671 s each on 16 vCPUs (AMD EPYC, Intel Xeon).", "r²SCAN+rVV10 elastic constants in VASP, 6 runs (98 to 103 atoms): 801 to 1,180 s each on 16 vCPUs (AMD EPYC, Intel Xeon).", "HSE06 levels in VASP, 4 runs (98 to 103 atoms): 124 to 133 s each on 16 vCPUs (AMD EPYC).", "r²SCAN optical spectrum in VASP, 4 runs (98 to 103 atoms): 379 to 1,150 s each on 16 vCPUs (AMD EPYC, Intel Xeon)."]}